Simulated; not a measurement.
{"formula": "TlBaAsS4", "space_group": "P2_1/m", "property": "band gap", "method": {"name": "HSE06, without phonons or spin–orbit coupling, but for the values that name the coupling", "program": "dft", "known_error": "In our tests on 150 semiconductors to which it gave 1 to 4 eV, HSE06 missed the measured gap by 0.3 eV on average, and was up to about 1 eV too narrow in ionic ones."}, "notes": ["HSE06's band edges were sought on its k-mesh, at points where the ground state's bands lie at or near their edges, and where its own levels pointed to a narrower gap. So a place that symmetry doesn't fix is usually taken from those bands, and is only rough.", "The change that spin–orbit coupling makes to the gap is from HSE06 made self-consistent with it.", "In our tests on 16 gaps under 4 eV, HSE06 with the coupling was 0.2 eV narrower than measured on average, and it can be 1 eV narrower in an ionic crystal.", "Coordinates of k are in the reciprocal axes of the conventional cell."], "values": {"band_gap_eV": 2.54, "gap_type": "indirect", "valence_top_at": "near k = (0.01, 0.48, 0.48)", "conduction_bottom_at": "zone-boundary point k = (0.5, 0, −0.5)", "least_direct_gap_eV": 2.57, "least_direct_gap_at": "zone-boundary point k = (0.5, 0, −0.5)", "band_gap_with_spin_orbit_eV": 2.48, "least_direct_gap_with_spin_orbit_eV": 2.53}, "structure": {"cell": {"a": 6.754, "b": 6.775, "c": 8.832, "beta": 107.85}, "sites": [["Tl", "2e", 0.2071, 0.25, 0.4212], ["Ba", "2e", 0.2776, 0.25, 0.9601], ["As", "2e", 0.6887, 0.25, 0.7764], ["S", "2e", 0.8371, 0.25, 0.0358], ["S", "2e", 0.9062, 0.25, 0.6434], ["S", "4f", 0.5159, 0.0042, 0.2766]], "relaxed_in": "r²SCAN+rVV10", "starting_structure": "a calculated one from the Alexandria database"}, "ground_state": {"method": "r²SCAN+rVV10", "program": "dft", "energy_above_hull_meV_per_atom": 3, "band_gap_eV": 1.88, "band_gap_with_spin_orbit_eV": 1.85, "magnetic_order": "none"}, "run_times": {"this_property": ["HSE06 single point with band energies, 2 runs (14 atoms): 16 s (12 k-points, bands at 3 k-points) and 23 s (24 k-points, bands at 6 k-points) on 16 vCPUs (Intel Xeon).", "HSE06+SOC single point with band energies (14 atoms, 12 k-points, bands at 3 k-points): 92 s on 16 vCPUs (Intel Xeon).", "Together these used 35 vCPU-minutes."]}}